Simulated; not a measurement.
{"material": "P-31m Ta₂N(0001) on Fd-3m LuIr₂(111)", "family": "joints between two conductors", "design": {"substrate": "LuIr2", "film": "Ta2N", "fit": 1}, "method": "One abrupt interface between two stoichiometric slabs in vacuum, at 0 K, with the film strained to the substrate. Indices are on the axes of each space group's standard setting. Each crystal was relaxed beforehand in r²SCAN+rVV10 in VASP. The learned potential PET-MAD ranked its faces and endings, and with D3 chose the arrangement, and but for magnetic metals and some other magnets set the film's thinning and inner displacements and each slab's far face, which DFT holds as they are. r²SCAN+rVV10 in our DFT code (PAW, 480 eV, dipole correction) relaxed up to 6 Å on each side of the interface, and the same atoms of each slab alone, for up to three pairs of endings. The values are those of the pair with the highest work of separation less the cost of its two cuts, which is the potential's less what the bare slabs gain in DFT.", "check_against_measurements": {"summary": "The works were compared with published values for 30 pairs. The 6 pairs of solid elements, whose values rest on estimated surface energies, were 0.27 J/m² off (root mean square), but the 24 of a metal on a carbide, nitride or boride, mostly measured as liquid drops and then raised by 28% (the median by which the solid metals' calculated surface energies exceed their liquids' measured surface tensions), were 1.3 J/m² too high on average, and their differences hardly beat predicting none (1.15 against 1.26 J/m²). The work functions of 41 faces, nearly all of elements, were 0.31 eV off, and 0.11 eV too low on average. Works between other compounds, and the distance, are unchecked. About a fifth of the library was added after this comparison: most of its magnets, ordered alloys and semimetals, every crystal of over 24 atoms, and those with Pr, Nd or a noble gas.", "properties": {"work of separation": {"bar": "missed, with an error in a change of 1.18 J/m², against a bar of 0.45 and 1.44 for predicting no change", "least_change_taken_as_resolved": "1.45 J/m²"}, "contact potential": {"bar": "missed, with an error in a change of 0.41 eV, against a bar of 0.30 and 0.82 for predicting no change", "least_change_taken_as_resolved": "0.45 eV"}}}, "known_limit": "Where our DFT code holds a lanthanide's 4f shell in the core, it uses pslibrary's PAW files with an added f projector. That projector was set by agreement with VASP, so a repeat in VASP isn't wholly independent.", "warnings": ["The 4f electrons of Lu are held in the core, as for a trivalent atom, by pslibrary's PAW files with an added f projector that was set by agreement with VASP.", "Nothing tests how far the two crystals would react in time, or whether this interface could be grown. Other faces, endings or oxygen contents can give very different values."], "substrate": {"formula": "LuIr2", "space_group": "Fd-3m", "lattice_lengths_A": [7.431, 7.431, 7.431], "face": "(111)", "cells_in_the_ending": 1, "outer_planes_before_relaxing": "Ir₃, Lu at 1.6 Å, Ir at 2.1 Å, Lu at 2.7 Å", "on_the_relaxed_bare_face": "each element's outermost atom lies at a depth of 0.0 Å for Ir and 1.2 Å for Lu", "bare_work_function_eV": 5.51}, "film": {"formula": "Ta2N", "space_group": "P-31m", "lattice_lengths_A": [5.279, 5.279, 4.923], "face": "(0001)", "cells_in_the_ending": 1, "outer_planes_before_relaxing": "Ta₃, N at 1.2 Å, Ta₃ at 2.4 Å", "on_the_relaxed_bare_face": "each element's outermost atom lies at a depth of 0.0 Å for Ta and 1.2 Å for N", "note": "The lattice lengths are the unstrained crystal's, and the bare levels the strained film's.", "bare_work_function_eV": 4.94}, "fit": "1 cell of Ta₂N(0001) on 1 of LuIr₂(111), with [2-1-10] along [10-1], in 23.9 Å² and 45 atoms; the film is strained by −0.5% and −0.5% in the plane and +0.6% along its normal", "values": {"work_of_separation_J_per_m2": 6.09, "shortest_distance_across_A": 2.61, "contact_potential_eV": -0.56}, "standard_errors": {}, "definitions": {"work_of_separation_J_per_m2": "The energy to part the interface into two relaxed slabs, with the film still strained.", "shortest_distance_across_A": "The shortest distance between an atom of the substrate and one of the film.", "contact_potential_eV": "The film's work function less the substrate's, on the bare faces that join."}, "search": ["the learned potential PET-MAD, with D3's dispersion, relaxed 96 placings of 9 pairs of endings, and has a work of separation of 7.01 J/m² for this one", "LuIr₂ ends, before relaxing and in one cell of its face, in Ir₃, Lu at 1.6 Å, Ir at 2.1 Å, Lu at 2.7 Å", "Ta₂N ends, before relaxing and in one cell of its face, in Ta₃, N at 1.2 Å, Ta₃ at 2.4 Å"], "other_endings": [], "bonding": "shortest distance across 2.61 Å (Ta–Ir, the film's atom first); contacts within 1.17 times their covalent radii and 0.7 Å of both atoms' shortest: Ta–Ir 46.0 per nm² at 2.61–3.30 Å, Ta–Lu 4.2 per nm² at 3.27 Å", "structure": {"cell_A": [[5.254, 0.0, 0.0], [-2.627, 4.55, 0.0], [0.0, 0.0, 40.32]], "symbols": "Lu Ir Lu Ir Ir Ir Lu Ir Lu Ir Ir Ir Lu Ir Lu Ir Ir Ir N N Ta Ta Ta N Ta Ta Ta N N Ta Ta Ta N Ta Ta Ta N N Ta Ta Ta N Ta Ta Ta", "substrate_atoms": 18, "positions_from_the_learned_potential_A": [[2.63, 1.52, 6.94], [2.63, 4.55, 7.27], [0.0, 3.03, 8.03], [3.96, 0.74, 9.49], [1.3, 0.75, 9.49], [2.64, 3.05, 9.49], [0.0, 3.03, 11.17], [2.63, 1.52, 11.62], [0.0, 0.0, 12.17], [1.29, 2.26, 13.77], [3.91, 2.31, 13.78], [2.65, 0.02, 13.79], [0.0, 0.01, 15.37], [-0.0, 3.04, 15.91], [2.64, 1.53, 16.48], [-1.2, 4.0, 18.09], [1.43, 3.6, 18.08], [-0.21, 1.51, 18.05], [1.41, 3.04, 33.37], [1.42, 0.0, 33.38], [0.52, 4.53, 32.42], [0.57, 1.52, 32.42], [3.14, 3.07, 32.42], [4.04, 1.52, 31.17], [-0.34, 3.04, 29.98], [2.28, 1.52, 29.99], [4.91, 0.0, 29.99], [1.41, 3.04, 28.74], [1.41, 0.01, 28.74], [3.16, 0.0, 27.48], [0.54, 1.52, 27.48], [3.16, 3.04, 27.48], [4.04, 1.52, 26.26], [-0.35, 3.04, 25.04], [2.29, 1.52, 25.05], [4.91, 0.0, 25.04], [1.41, 3.07, 23.79], [-1.22, 4.53, 23.79], [3.13, 0.03, 22.48], [0.5, 1.52, 22.63], [3.14, 3.0, 22.49], [4.07, 1.52, 21.29], [-0.05, 3.02, 20.23], [2.55, 1.52, 19.68], [5.19, 0.01, 20.28]], "relaxed_positions_A": [[2.63, 1.52, 6.94], [2.63, 4.55, 7.27], [0.0, 3.03, 8.03], [3.96, 0.74, 9.49], [1.3, 0.75, 9.49], [2.64, 3.05, 9.49], [0.0, 3.03, 11.17], [2.63, 1.52, 11.62], [0.0, 0.0, 12.17], [1.31, 2.28, 13.78], [3.93, 2.28, 13.78], [2.61, 0.02, 13.8], [-0.02, 0.01, 15.38], [-0.02, 3.04, 15.9], [2.62, 1.52, 16.51], [-1.2, 3.97, 18.11], [1.43, 3.61, 18.11], [-0.19, 1.49, 18.04], [1.44, 3.01, 33.41], [1.45, -0.02, 33.41], [0.55, 4.5, 32.45], [0.6, 1.5, 32.45], [3.18, 3.05, 32.45], [4.07, 1.5, 31.21], [-0.31, 3.01, 30.02], [2.32, 1.49, 30.02], [4.95, -0.02, 30.02], [1.44, 3.01, 28.77], [1.44, -0.02, 28.77], [3.19, -0.02, 27.51], [0.57, 1.49, 27.51], [3.19, 3.02, 27.51], [4.07, 1.5, 26.29], [-0.33, 3.02, 25.08], [2.31, 1.5, 25.09], [4.93, -0.02, 25.07], [1.44, 3.04, 23.83], [-1.19, 4.5, 23.83], [3.17, 0.0, 22.54], [0.57, 1.5, 22.64], [3.17, 2.98, 22.54], [4.1, 1.5, 21.35], [-0.05, 3.0, 20.25], [2.57, 1.49, 19.78], [5.21, -0.02, 20.28]], "largest_force_eV_per_A": 0.052}, "run_times": ["structure search with the learned potential PET-MAD and D3 (45 atoms): 194 s on 16 vCPUs (AMD EPYC).", "r²SCAN+rVV10 relaxation of a slab in our DFT code, 2 runs (18 to 45 atoms): 94 to 382 s each on 16 vCPUs (Intel Xeon).", "r²SCAN+rVV10 single point of a slab in our DFT code, 2 runs (18 to 45 atoms): 55 to 341 s each on 16 vCPUs (Intel Xeon).", "r²SCAN+rVV10 relaxation of a slab in our DFT code (27 atoms): 49 s on 16 vCPUs (AMD EPYC).", "r²SCAN+rVV10 single point of a slab in our DFT code (27 atoms): 109 s on 16 vCPUs (Intel Xeon)."]}